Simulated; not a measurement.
{"formula": "LaAu2GaSn", "space_group": "P4/nmm", "property": "surface energy and work function", "of": {"face": "(1 0 1)", "terminations": ["2 La, with AuGa at 1.05 Å beneath it as cut", "AuGa, with Au at 0.47 Å beneath it as cut"]}, "method": {"name": "r²SCAN on a slab", "program": "dft", "known_error": "In our r²SCAN tests, work functions were 0.2 eV too low on average and up to 0.7 (37 faces of 16 crystals), and five elements' mean surface energies within 21% of measurement; compounds' are untested."}, "notes": ["The surface stress is rough: in our test on one face of a metal, it went from 0.8 to 1.9 N/m with the mesh and the thickness.", "The cut breaks 15.0 La–Au (3.52 to 3.60 Å), 7.5 La–Ga (3.46 Å), 7.5 La–Sn (3.47 Å), 3.7 Au–Au (3.24 Å), 3.7 Au–Ga (2.58 Å) and 3.7 Au–Sn (2.75 Å) bonds per nm², for the two new faces together.", "The slab's two sides differ, so its energy and stress are their means, and any pair of numbers is in the order of the terminations.", "The slab is bare and stoichiometric. A learned potential (PET-OMat) chose its cut and starting positions, from which r²SCAN relaxed it, with its middle held. A reconstruction may have been missed, and no other thickness was tried.", "The values leave out spin–orbit coupling."], "structure": {"origin_choice": 2, "cell": {"a": 4.577, "c": 10.758}, "sites": [["La", "2c", 0.25, 0.25, 0.2587], ["Au", "2a", 0.75, 0.25, 0], ["Au", "2c", 0.25, 0.25, 0.6117], ["Ga", "2b", 0.75, 0.25, 0.5], ["Sn", "2c", 0.25, 0.25, 0.8588]], "relaxed_in": "r²SCAN", "starting_structure": "a calculated one from the Open Quantum Materials Database", "slab": {"atoms": 30, "thickness_A": 12.6, "surface_cell": {"a": 4.58, "b": 11.69, "gamma": 90.0}}}, "values": {"mean_surface_energy_J_per_m2": 1.05, "work_function_eV": [2.49, 4.5], "mean_tensile_surface_stress_averaged_over_directions_N_per_m": 0.9, "outer_atoms_move_out_from_slab_middle_A": [{"La": -0.38}, {"Au": -0.36, "Ga": -0.15}]}, "ground_state": {"method": "r²SCAN", "program": "dft", "energy_above_hull_meV_per_atom": 0, "magnetic_order": "none"}, "notes_on_the_results": {"notes": ["Another cut of this face gives 1.0 J/m²."]}, "run_times": {"this_property": ["The learned potential PET-OMat, first guess at the structure, which DFT may not use (10 atoms): 9 s on 4 vCPUs (Intel Xeon).", "The learned potential PET-OMat, screening and relaxations of candidate slabs, 3 runs (at most 112 atoms): from 45 s (1 face) to 5.0 min (13 faces) on 16 vCPUs, summing to 7.5 min.", "r²SCAN relaxation in a fixed cell, 4 runs (cell with vacuum): from 71 s (20 atoms, 36 k-points, 5 steps) to 2.3 min (30 atoms, 32 k-points, 8 steps) on 16 vCPUs, summing to 6.4 min.", "r²SCAN single point, 7 runs: from 12 s (20 atoms, 567 k-points) to 3.3 min (30 atoms, 60 k-points, cell with vacuum) on 16 vCPUs, summing to 6.6 min.", "Together these used 5.5 vCPU-hours.", "These runs were for 4 cuts of its faces together."]}}